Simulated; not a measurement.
{"reaction": "Ga(hmds)3 → Ga(hmds)2 + hmds", "what": "Loss of hmds from tris(bis(trimethylsilyl)amido)gallium as a radical, in the gas", "ligands": {"hmds": "bis(trimethylsilyl)amido"}, "about": "Each species is calculated as one uncharged molecule in vacuum, in its lowest form found, whatever its form in a real solid, liquid or vapour. Molecules are chosen to fill series, and some have never been made.", "series": ["Loss of hmds from M(hmds)3 as a radical, in the gas", "Loss of X from GaX3 as a radical, in the gas", "Loss of hmds from Ga(hmds)Z2 as a radical, in the gas"], "method": {"program": "The DFT code, in Gaussian basis sets, with all electrons and scalar relativity (X2C).", "structures": "Shapes, conformers and spins were searched with the learned potential OrbMol-v2. The lowest few of each spin were then relaxed in PBE0-D3(BJ), which also gave the harmonic vibrations. That used x2c-TZVPPall on C and H, and the energies' basis on other atoms.", "energies": "Single points on those structures, each with a search for lower electronic states, in x2c-TZVPPall (quadruple zeta from K on) with added diffuse functions, and with no counterpoise correction. Open shells are unrestricted, and so is a singlet where that lowers it. Each species has the spin that is lowest in ωB97M-V, which is the main method. ωB97M(2) is a double hybrid.", "thermal_terms": "An ideal gas at 1 bar, of rigid rotors with PBE0-D3(BJ)'s unscaled harmonic vibrations. The entropy of modes under about 100 cm⁻¹ is damped by Grimme's formula. Only one conformer counts, so entropies and free energies of floppy molecules are rough. All the methods share these terms, and the spin–orbit shift.", "charges_and_bond_orders": "Intrinsic charges and spin populations come from the DFT code's own form of intrinsic atomic orbitals, and bond orders are Wiberg–Mayer indices in similar orbitals.", "spin_orbit_coupling": "Only degenerate radicals' first-order lowering is counted, from their PBE0 orbitals, or for a free atom from the DFT code's built-in PBE atom."}, "check_against_measurements": "This reaction counts as unchecked, as the check had too few cases like it. On 36 measured main-group bond enthalpies (nearly all to H, halogens or alkyls, and none of them to Ga or In), ωB97M-V is off by a mean of 10 kJ/mol (3.1%), and passes the marks that were set beforehand.", "check_of_the_search": "Of 139 random reactions that were searched again, with 2.5 times the effort and other random starts, 0 of 263 species and 2 of 32 saddles came out over 4 kJ/mol lower. The largest fall in a barrier was 41 kJ/mol (13%). The reaction enthalpies moved by a mean of 0.1 kJ/mol (0.04%). That leaves out 1 whose repeat hadn't ended.", "products_less_reactants": {"enthalpy_at_298_K_kJ_per_mol": {"ωB97M-V": 403.1, "PBE0-D3(BJ)": 386.6, "r²SCAN-D4": 361.1, "ωB97M(2)": 398.9}, "agreement": "The 4 values agree on its sign. They span 42 kJ/mol, or 10% of ωB97M-V's.", "its_parts_kJ_per_mol": {"ωB97M-V electronic energy": 416.3, "spin–orbit shift": 0.0, "PBE0-D3(BJ) zero-point energy": -17.8, "heating to 298 K": 4.5}, "PBE0-D3(BJ)_entropy_at_298_K_J_per_mol_K": 286, "ωB97M-V_Gibbs_energy_at_1_bar_kJ_per_mol": {"298 K": 318, "500 K": 260, "700 K": 204}, "D3(BJ)_dispersion's_part_of_PBE0's_value_kJ_per_mol": 84.0}, "the_broken_bond_in_PBE0-D3(BJ)": {"ligand": "hmds", "distances_Å": {"Ga–N": 1.854}, "bond_order": 0.86, "relaxed_force_constant_N_per_m": 289, "ligand's_intrinsic_charge_e": -0.32, "ligand's_Bader_charge_e": -0.57, "electronic_energy_to_part_the_unrelaxed_fragments_kJ_per_mol": 428, "their_relaxation_afterwards_kJ_per_mol": {"the rest": -13, "the ligand": -15}}, "ceilings_on_the_rate": {"method": "A rough ceiling, as no path was searched: the equilibrium constant, times the rate at which the two products would rejoin if every collision of hard spheres 5 Å across did so, and at most kT/h. A barrier to rejoining, a change of spin or the need to line up makes the real rate lower, perhaps by powers of ten. It's the forward rate alone, in the high-pressure limit, so a small molecule at a reactor's pressure can be far slower, and a surface far faster. The rates aren't checked against measurements, and an error of 10 kJ/mol changes one 8-fold at 300 °C. The methods share their entropies, whose error can be tenfold too, and isn't in the spread.", "200 °C": {"log10_of_the_rate_per_s": {"ωB97M-V": -20.0, "PBE0-D3(BJ)": -18.2, "r²SCAN-D4": -15.4, "ωB97M(2)": -19.6}, "spread_across_methods_in_powers_of_ten": 4.6, "in_ωB97M-V": {"set_by": "the products' parting", "ΔH_kJ_per_mol": 402, "log10_of_the_prefactor_of_exp(−ΔH/RT)_per_s": 24.3}}, "300 °C": {"log10_of_the_rate_per_s": {"ωB97M-V": -12.3, "PBE0-D3(BJ)": -10.8, "r²SCAN-D4": -8.5, "ωB97M(2)": -11.9}, "spread_across_methods_in_powers_of_ten": 3.8, "in_ωB97M-V": {"set_by": "the products' parting", "ΔH_kJ_per_mol": 401, "log10_of_the_prefactor_of_exp(−ΔH/RT)_per_s": 24.2}}, "400 °C": {"log10_of_the_rate_per_s": {"ωB97M-V": -6.9, "PBE0-D3(BJ)": -5.6, "r²SCAN-D4": -3.6, "ωB97M(2)": -6.6}, "spread_across_methods_in_powers_of_ten": 3.3, "in_ωB97M-V": {"set_by": "the products' parting", "ΔH_kJ_per_mol": 400, "log10_of_the_prefactor_of_exp(−ΔH/RT)_per_s": 24.1}}}, "species": [{"species": "Ga(hmds)3", "name": "tris(bis(trimethylsilyl)amido)gallium", "formula": "C18H54GaN3Si6", "spin": "singlet", "starts_relaxed": {"by the learned potential": 48, "by DFT, until clearly higher": 1}, "in_PBE0-D3(BJ)": {"bonds_to_the_centre": [{"ligand": "hmds", "count": 3, "distances_Å": {"Ga–N": 1.854}, "bond_order": 0.86, "relaxed_force_constant_N_per_m": 289, "ligand's_intrinsic_charge_e": -0.32}], "angles_degrees": {"N–Ga–N": [120]}, "centre's_charge_e": {"intrinsic": 0.96, "Bader": 1.71}, "dipole_moment_D": 0.0, "highest_filled_level_eV": -6.87, "orbital_gap_eV": 6.5, "zero_point_energy_kJ_per_mol": 1811.2, "entropy_at_298_K_J_per_mol_K": 1096, "strongest_harmonic_infrared_bands_[cm⁻¹,km/mol]": [[872, 267], [894, 1764], [944, 1285], [1268, 340], [1284, 253]], "atoms_Å": "Ga 0.000 0.000 0.000; C 1.539 -3.049 2.664; Si 1.817 -1.252 2.198; C 2.646 -0.445 3.676; C 3.036 -1.162 0.778; N 0.342 -0.423 1.773; Si -0.812 0.011 3.006; C -0.237 1.442 4.077; C -1.131 -1.426 4.171; C -2.456 0.447 2.221; H 0.854 -3.559 1.988; H 2.489 -3.591 2.647; H 1.131 -3.133 3.673; H 2.060 -0.553 4.590; H 2.831 0.619 3.515; H 3.610 -0.931 3.849; H 3.954 -1.685 1.057; H 2.653 -1.619 -0.134; H 3.306 -0.126 0.558; H 0.209 2.250 3.498; H -1.083 1.856 4.632; H 0.504 1.111 4.806; H -1.928 -1.147 4.866; H -1.450 -2.325 3.640; H -0.253 -1.679 4.768; H -2.872 -0.408 1.682; H -2.382 1.286 1.530; H -3.169 0.716 3.004; C 0.569 4.372 -1.125; Si 0.219 3.099 0.209; C -0.797 3.975 1.523; C 1.874 2.603 0.933; N -0.586 1.700 -0.452; Si -1.940 1.891 -1.536; C -2.865 0.271 -1.700; C -3.164 3.150 -0.874; C -1.433 2.493 -3.241; H -0.345 4.812 -1.528; H 1.139 3.953 -1.956; H 1.157 5.185 -0.691; H -1.266 3.285 2.224; H -1.588 4.574 1.070; H -0.159 4.652 2.098; H 2.366 3.489 1.343; H 2.531 2.192 0.164; H 1.780 1.870 1.734; H -2.241 -0.531 -2.093; H -3.710 0.406 -2.380; H -3.270 -0.048 -0.736; H -3.505 2.904 0.133; H -4.039 3.170 -1.530; H -2.751 4.160 -0.855; H -2.244 2.322 -3.954; H -1.225 3.564 -3.232; H -0.546 1.988 -3.620; C 2.372 -2.178 -3.216; Si 1.106 -0.863 -2.781; C 2.049 0.737 -2.536; C -0.019 -0.697 -4.275; N 0.243 -1.277 -1.322; Si -0.390 -2.887 -1.100; C -1.634 -2.899 0.301; C 0.948 -4.159 -0.753; C -1.294 -3.477 -2.634; H 1.907 -3.125 -3.496; H 3.066 -2.370 -2.396; H 2.955 -1.836 -4.076; H 1.398 1.575 -2.288; H 2.583 0.985 -3.456; H 2.795 0.635 -1.744; H -0.313 -1.677 -4.654; H -0.930 -0.141 -4.058; H 0.505 -0.177 -5.082; H -1.202 -2.581 1.249; H -2.022 -3.912 0.429; H -2.485 -2.251 0.074; H 0.500 -5.070 -0.346; H 1.474 -4.432 -1.668; H 1.690 -3.806 -0.038; H -0.622 -3.619 -3.483; H -2.084 -2.788 -2.939; H -1.756 -4.445 -2.421"}}, {"species": "Ga(hmds)2", "name": "bis(bis(trimethylsilyl)amido)gallium", "formula": "C12H36GaN2Si4", "spin": "doublet", "⟨S²⟩_in_ωB97M-V": 0.753, "starts_relaxed": {"by the learned potential": 48, "by DFT, until clearly higher": 1}, "in_PBE0-D3(BJ)": {"bonds_to_the_centre": [{"ligand": "hmds", "count": 2, "distances_Å": {"Ga–N": 1.871}, "bond_order": 0.93, "relaxed_force_constant_N_per_m": 252, "ligand's_intrinsic_charge_e": -0.31}], "angles_degrees": {"N–Ga–N": [123]}, "centre's_charge_e": {"intrinsic": 0.61, "Bader": 1.1}, "centre's_intrinsic_spin_population": 0.69, "dipole_moment_D": 0.07, "highest_filled_level_eV": -5.29, "orbital_gap_eV": 2.93, "zero_point_energy_kJ_per_mol": 1201.1, "entropy_at_298_K_J_per_mol_K": 852, "strongest_harmonic_infrared_bands_[cm⁻¹,km/mol]": [[858, 200], [874, 969], [955, 447], [965, 418], [1271, 366]], "atoms_Å": "Ga 0.000 0.000 0.000; C 1.041 1.852 -4.005; Si 0.111 2.024 -2.385; C -1.372 3.132 -2.678; C 1.271 2.856 -1.171; N -0.378 0.470 -1.771; Si -0.983 -0.823 -2.767; C 0.393 -1.721 -3.665; C -2.217 -0.166 -4.015; C -1.877 -2.068 -1.684; H 1.350 2.840 -4.359; H 0.436 1.397 -4.792; H 1.940 1.246 -3.879; H -1.968 3.256 -1.773; H -1.050 4.125 -3.005; H -2.023 2.721 -3.451; H 1.552 3.841 -1.550; H 2.192 2.278 -1.050; H 0.822 2.989 -0.186; H -0.001 -2.558 -4.247; H 0.929 -1.060 -4.347; H 1.117 -2.121 -2.950; H -3.051 0.332 -3.515; H -2.623 -0.993 -4.603; H -1.771 0.545 -4.713; H -1.214 -2.530 -0.947; H -2.713 -1.609 -1.152; H -2.281 -2.874 -2.303; C -2.656 1.616 3.300; Si -1.930 1.882 1.591; C -1.822 3.728 1.284; C -3.123 1.122 0.362; N -0.367 1.129 1.446; Si 0.836 1.136 2.704; C 2.507 0.713 1.961; C 0.464 -0.124 4.039; C 0.970 2.840 3.473; H -3.643 2.085 3.358; H -2.041 2.049 4.091; H -2.778 0.552 3.512; H -1.207 4.217 2.041; H -1.385 3.950 0.309; H -2.816 4.181 1.317; H -4.094 1.619 0.440; H -3.281 0.061 0.574; H -2.778 1.215 -0.669; H 3.275 0.737 2.739; H 2.795 1.431 1.190; H 2.525 -0.287 1.520; H 1.253 -0.138 4.795; H -0.480 0.090 4.543; H 0.393 -1.125 3.608; H 1.225 3.589 2.720; H 0.047 3.153 3.963; H 1.760 2.841 4.229"}}, {"species": "hmds", "name": "bis(trimethylsilyl)aminyl radical", "formula": "C6H18NSi2", "smiles": "C[Si](C)(C)[N][Si](C)(C)C", "spin": "doublet", "⟨S²⟩_in_ωB97M-V": 0.754}], "run_times": ["search over shapes, conformers and spins, with the learned potential OrbMol-v2, 3 runs (27 to 82 atoms): 36 to 1,244 s each on 4 vCPUs (AMD EPYC, Intel Xeon).", "PBE0-D3(BJ) relaxations and vibrations, in the DFT code (82 atoms): 89 s on one H200.", "single points in four functionals, with PBE0's charges and bond orders, in the DFT code (82 atoms): 61 s on one H200.", "PBE0-D3(BJ) relaxations and vibrations, in the DFT code (55 atoms): 1,194 s on 32 vCPUs (AMD EPYC).", "single points in four functionals, with PBE0's charges and bond orders, in the DFT code (55 atoms): 344 s on 32 vCPUs (AMD EPYC).", "PBE0-D3(BJ) relaxations and vibrations, in the DFT code (27 atoms): 251 s on 8 vCPUs (AMD EPYC).", "single points in four functionals, with PBE0's charges and bond orders, in the DFT code (27 atoms): 218 s on 8 vCPUs (AMD EPYC).", "PBE0-D3(BJ) single points of the two unrelaxed fragments, in the DFT code (55 atoms): 30 s on 32 vCPUs (AMD EPYC)."]}